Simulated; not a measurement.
{"formula": "Ba2MgIrO6", "space_group": "Fm-3m", "property": "lattice thermal conductivity", "of": {"temperature_K": 300}, "method": {"name": "the phonons' Boltzmann equation with three-phonon, four-phonon and isotope scattering but none by spins, and wave-like tunnelling between branches, on forces from r²SCAN", "program": "The DFT code, phono3py 4.13 and FourPhonon 1.3, with our own scripts for the force constants", "known_error": "In our test of r²SCAN near 300 K on 44 crystals that are bonded in three dimensions, it lay typically 13% above single crystals' measured values and 50% above polycrystals', and one in ten was off by a factor of 2. None of those was a metal or a magnet, or held hydrogen."}, "notes": ["The crystal is taken as perfectly ordered, and any mixing of its elements on one kind of site, as in a solid solution, would usually lower the conductivity, and greatly if their masses differ widely.", "The conductivity is a mean over directions, for the perfect lattice as it is at 0 K, whether or not that survives to this temperature.", "The force constants were fitted to the forces in 26 randomly displaced supercells, with Born charges found by perturbation theory with PBEsol+U, on the crystal as relaxed in that, with a U of 2.5 eV on Ir.", "The strongest bonds set the cubic forces' share, which says little of a loosely held atom.", "The carriers' medians are weighted by the heat that each mode carries, and that of the free path needn't be the product of the other two. These medians follow whichever modes still carry the heat, so more scattering can raise them.", "Branches are counted from the lowest at each wavevector.", "The phonons' mesh has 729 wavevectors, and a listed mode's share of the heat is that of all its equivalent wavevectors together. The modes nearest Γ also stand for the longer waves that the mesh misses, so their shares, and those of the lowest frequencies, depend on the mesh.", "Tunnelling between branches is in the conductivity, and is left out of the shares of the heat and of the medians.", "The heat capacity and the diffusivity too are the vibrations' alone.", "Wavevectors q are in the reciprocal axes of the conventional cell.", "The values leave out spin–orbit coupling.", "The remaining notes are on the crystal's structure and ground state.", "The magnetic orders were compared without spin–orbit coupling, which is strong on Ir, and can change which is lowest.", "r²SCAN can choose the wrong magnetic order, or give one to a crystal that really has none."], "caution": "The crystal's structure or ground state is in some doubt; see the notes after the results.", "values": {"conductivity_W_per_m_K": 8.2, "isotopically_pure_conductivity_W_per_m_K": 8.2, "conductivity_in_100_nm_grains_W_per_m_K": 5.2, "frequency_below_which_heat_is_carried_in_100_nm_grains_cm-1": {"50%": 81, "90%": 205}, "percent_of_heat_by_the_lowest_three_branches_in_100_nm_grains": 70, "lattice_thermal_diffusivity_mm2_per_s": 3.2, "isochoric_heat_capacity_MJ_per_m3_K": 2.53, "heat_carriers": {"median_free_path_nm": 52, "median_speed_km_per_s": 3.0, "median_lifetime_ps": 16, "percent_of_heat_capacity_that_carries_half_the_heat": 1.2}, "frequency_below_which_heat_is_carried_cm-1": {"50%": 71, "90%": 163}, "percent_of_heat_by_frequency_cm-1": {"0 to 25": 6, "25 to 50": 30, "50 to 75": 21, "75 to 100": 18, "100 to 125": 11, "125 to 150": 3, "150 to 175": 2, "175 to 200": 3, "200 to 225": 2, "over 225": 5}, "percent_of_heat_by_branch": {"1": 24, "2": 25, "3": 31, "4": 1, "5": 2, "6": 3, "7 to 30": 14}, "modes_that_carry_the_most_heat": [{"branch": 3, "at": "q = (1/9, 1/9, 1/9)", "equivalent_wavevectors": 8, "frequency_cm-1": 46, "speed_km_per_s": 5.6, "lifetime_ps": 35, "percent_of_heat": 8.7}, {"branch": 3, "at": "q = (1/3, 1/9, 1/9)", "equivalent_wavevectors": 24, "frequency_cm-1": 81, "speed_km_per_s": 4.6, "lifetime_ps": 15, "percent_of_heat": 5.4}, {"branch": 3, "at": "q = (2/9, 2/9, 0)", "equivalent_wavevectors": 12, "frequency_cm-1": 71, "speed_km_per_s": 4.9, "lifetime_ps": 23, "percent_of_heat": 5.0}, {"branch": 3, "at": "q = (2/9, 0, 0)", "equivalent_wavevectors": 6, "frequency_cm-1": 49, "speed_km_per_s": 5.1, "lifetime_ps": 24, "percent_of_heat": 3.5}, {"branch": 2, "at": "q = (2/9, 0, 0)", "equivalent_wavevectors": 6, "frequency_cm-1": 31, "speed_km_per_s": 3.3, "lifetime_ps": 51, "percent_of_heat": 3.1}, {"branch": 1, "at": "q = (2/9, 0, 0)", "equivalent_wavevectors": 6, "frequency_cm-1": 31, "speed_km_per_s": 3.3, "lifetime_ps": 51, "percent_of_heat": 3.1}, {"branch": 1, "at": "q = (1/3, 1/9, 1/9)", "equivalent_wavevectors": 24, "frequency_cm-1": 48, "speed_km_per_s": 3.0, "lifetime_ps": 20, "percent_of_heat": 3.0}, {"branch": 2, "at": "q = (1/9, 1/9, 1/9)", "equivalent_wavevectors": 8, "frequency_cm-1": 25, "speed_km_per_s": 3.0, "lifetime_ps": 40, "percent_of_heat": 2.9}], "heat_capacity_weighted_anharmonic_linewidth_percent_of_frequency": 1.5, "cubic_forces_at_classical_thermal_displacements_percent_of_harmonic": 17, "four_phonon_percent_of_heat_carrying_phonons_scattering": 8, "tunnelling_percent_of_conductivity": 3}, "structure": {"cell": {"a": 8.08}, "sites": [["Ba", "8c", 0.25, 0.25, 0.25], ["Mg", "4a", 0, 0, 0], ["Ir", "4b", 0.5, 0.5, 0.5], ["O", "24e", 0.26, 0, 0]], "relaxed_in": "r²SCAN", "starting_structure": "a calculated one from the Alexandria database"}, "ground_state": {"method": "r²SCAN", "program": "dft", "energy_above_hull_meV_per_atom": 0, "magnetic_order": "antiferromagnetic"}, "notes_on_the_results": {"notes": ["The forces are those of the antiferromagnetic state that was calculated, at 0 K. Its spins then have less symmetry than the crystal, so the fit averages the force constants over their domains, and misses the harmonic forces by 1.5%. Heat that the spins carry is left out, and so is their scattering of phonons. That scattering would lower the lattice's part, above all where the spins are disordered. In our test at 300 K, MnF₂, MnO and MnTe, and NiO and Fe₂O₃ with a U, came out at 0.7 to 1.4 times their measured conductivities, but Cr₂O₃ at 3.4 times.", "The conductivity would be 10% higher without four-phonon scattering, and 1% lower in the relaxation-time approximation.", "Our own correction for the longest sound waves, which phono3py's mesh samples poorly, gives 13% of the conductivity.", "The grains' walls are taken to scatter every phonon. The conductivity in grains includes 0.20 W/(m K) of tunnelling, which was calculated again with the walls' scattering added to the modes' widths.", "By the fitted force constants, the lowest optical mode at Γ is 123 cm⁻¹, with 100% of its kinetic energy on Ba; and the lowest mode of the waves that double the cell, at L, is 85 cm⁻¹, moving the atoms mostly across the wavevector, with 58% of its kinetic energy on Ba, 31% on Ir and 10% on O. A mode can be low because its atoms are heavy, so these shares needn't show which atom is held most loosely.", "A separate calculation of its harmonic spectrum, by frozen waves, found no imaginary mode at its own wavevectors.", "The remaining notes are on the crystal's structure and ground state.", "Without a U, the gap in r²SCAN of a compound with moments on an open d shell can be several times too narrow."]}, "run_times": {"this_property": ["Drawing of randomly displaced supercells: 1 s on 4 vCPUs (Intel Xeon).", "r²SCAN single point, 30 runs (spin-polarised): from 18 s (60 atoms, 2×2×2 k-mesh) to 70 s (100 atoms, 12 k-points) on 16 vCPUs (AMD EPYC), summing to 17 min.", "PBEsol+U single point, 14 runs (20 atoms, spin-polarised): from 8 s (36 k-points) to 40 s (256 k-points) on 4 vCPUs (AMD EPYC), summing to 3.5 min.", "PBEsol+U search for the lowest filling of the orbitals, 2 runs (20 atoms, 18 k-points, spin-polarised, light settings): 6 to 8 s each on 4 vCPUs (AMD EPYC).", "PBEsol+U relaxation (20 atoms, 72 k-points, spin-polarised, 5 steps): 13 s on 16 vCPUs (AMD EPYC).", "PBEsol+U single point with band energies, 2 runs (20 atoms, 150 k-points, spin-polarised): 13 s (bands at 19 k-points) and 19 s (bands at 80 k-points) on 16 vCPUs (AMD EPYC).", "PBEsol+U single point with band energies (20 atoms, 150 k-points, bands at 11 k-points, spin-polarised): 26 s on 4 vCPUs (AMD EPYC).", "PBEsol+U DFPT permittivity and Born charges with their ground state (20 atoms, 150 k-points, further k-points of its own for the field's response, spin-polarised): 53 s on 16 vCPUs (AMD EPYC).", "phono3py and FourPhonon, phonon Boltzmann transport with three-phonon scattering and randomly sampled four-phonon processes, after a fit of force constants to given forces (10 atoms, 729 three-phonon q-points): 64 s on 16 vCPUs (AMD EPYC).", "Together these used 5.6 vCPU-hours."]}}